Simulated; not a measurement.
{"material": "amorphous Zn₇₉Ga₁₂In₉ oxide", "family": "amorphous oxide semiconductors", "design": {"base": "Zn", "second": "In", "second_percent": 9, "third": "Ga", "third_percent": 12, "fourth": null, "fourth_percent": 0}, "nominal_atomic_percent": {"Ga": 5.7, "In": 4.28, "O": 52.49, "Zn": 37.53}, "method": "One cell of this glass, which learned potentials quenched from the melt and DFT then relaxed. One cell's values scatter about the glass's. Springs kept the hot anions from pairing. So fast a quench leaves more disorder than a real glass has, and the composition may really crystallise or unmix. VASP then calculated the cells in r²SCAN+rVV10 at one k-point, without spin. A cell counts as relaxed if no force is over 0.15 eV/Å. A learned potential proposes how the ions follow a strain or a field, and directions in which it slides are pinned. That can leave one cell's modulus a fifth too high. The moduli are Voigt's averages, an upper bound. Neighbours are counted within 1.32 times the cation's usual distance to its three nearest anions, and their means are over the cations. The mean bond length averages each kind of bond's median. The formation energy is from the elements' crystals and molecules, whose runs had their own cutoff and k-meshes, with no correction. The electrons' responses are plain r²SCAN's. The spectrum is of independent electrons on a finer mesh, with the empty bands raised by HSE06's shift. Tauc's line is fitted where α is 30,000 to 200,000 per cm, and no gap is given where it ends well below the cells' lowest transitions. The index is at 633 nm, from ε∞ in a finite field, with that spectrum's dispersion.", "check_against_measurements": {"summary": "Against measurements on dense films and bulk glasses of oxides and oxynitrides, this method's mean error, and its root-mean-square error in a change, were: density 1% low and 5% (45 cases); Young's modulus 18% low and 21% (29 cases); index 1% high and 3% (34 cases); dielectric constant κ 3% low and 37% (76 cases); Tauc gap 13% low and 23% (31 cases, and 1 with no value). Over amorphous materials of all sorts, they were 1% high and 2% for 50 bond lengths, and 1% high and 13% for 53 coordination numbers. No formation energy or thermal conductivity was compared.", "properties": {"density": {"bar": "met", "least_change_taken_as_resolved": "12%"}, "Young's modulus": {"bar": "missed, with an error in a change of 21% (23% among films), against a bar of 11% and 64% for predicting no change", "least_change_taken_as_resolved": "26%"}, "refractive index": {"bar": "missed, with an error in a change of 4.1% among films, against a bar of 3.5% and 19% for predicting no change", "least_change_taken_as_resolved": "7%"}, "dielectric constant κ": {"bar": "missed, with an error in a change of 37% (45% among films), against a bar of 15% and 90% for predicting no change", "least_change_taken_as_resolved": "57%"}, "mean bond length": {"bar": "missed, with an error in a change of 2.7% among films, against a bar of 2% and 22% for predicting no change", "least_change_taken_as_resolved": "4%"}, "mean coordination number": {"bar": "missed, with an error in a change of 13% (15% among films), against a bar of 10% and 69% for predicting no change", "least_change_taken_as_resolved": "17%"}}}, "atoms_in_the_cell": {"Ga": 5, "In": 5, "O": 53, "Zn": 38}, "density_g_per_cm3": 5.77, "youngs_modulus_gpa": 101.41, "mean_coordination": 4.292, "mean_bond_length_angstrom": 1.992, "formation_energy_ev_per_atom": -1.63, "bulk_modulus_gpa": 95.582, "shear_modulus_gpa": 38.321, "failures": [], "structure_from_the_learned_potential": {"cubic_cell_side_angstrom": 10.729, "positions_angstrom": {"Ga": [[7.658, 8.945, 9.885], [2.041, 8.709, 0.555], [0.356, 5.9, 7.759], [10.397, 1.242, 6.009], [3.941, 6.72, 1.168]], "In": [[0.948, 6.355, 3.642], [1.853, 0.428, 8.902], [1.096, 5.379, 0.074], [1.137, 8.898, 5.81], [8.955, 3.414, 0.157]], "O": [[6.307, 10.224, 9.822], [7.067, 6.725, 5.824], [1.396, 9.318, 7.96], [5.784, 10.674, 1.778], [0.729, 0.116, 5.043], [5.857, 1.882, 7.284], [0.752, 8.351, 3.809], [2.653, 2.333, 5.924], [5.322, 2.482, 10.281], [7.416, 7.589, 8.708], [6.316, 9.645, 6.498], [6.334, 4.917, 8.272], [4.935, 3.313, 2.827], [9.214, 9.936, 9.435], [5.444, 7.899, 3.437], [1.661, 4.515, 4.191], [9.241, 0.179, 2.176], [7.265, 5.705, 2.742], [8.643, 0.741, 6.532], [3.266, 8.329, 5.477], [9.687, 5.774, 4.418], [4.632, 5.093, 0.224], [0.314, 8.97, 0.945], [8.158, 8.265, 0.801], [4.453, 7.35, 8.051], [8.035, 5.3, 10.688], [4.149, 0.253, 4.221], [7.371, 2.624, 1.425], [10.654, 6.098, 1.693], [9.834, 3.353, 2.182], [10.635, 4.02, 9.8], [1.774, 4.729, 7.746], [10.595, 6.897, 9.312], [3.858, 10.586, 7.566], [8.03, 2.098, 9.513], [2.449, 6.95, 10.7], [4.186, 5.409, 5.681], [0.618, 1.057, 10.52], [7.146, 1.163, 3.976], [2.262, 3.802, 0.848], [3.439, 8.634, 1.728], [2.796, 2.303, 8.874], [9.368, 5.368, 7.25], [9.922, 2.665, 4.963], [3.051, 9.808, 10.148], [0.196, 1.484, 7.779], [1.97, 2.081, 2.892], [8.316, 8.95, 3.959], [3.189, 6.028, 2.72], [5.424, 7.53, 0.274], [1.186, 6.836, 6.375], [7.161, 3.812, 5.356], [9.69, 8.627, 6.533]], "Zn": [[3.116, 6.707, 6.771], [4.465, 9.829, 5.794], [0.475, 3.1, 3.61], [10.307, 8.646, 8.401], [5.845, 3.78, 1.013], [8.593, 1.952, 2.901], [5.818, 0.061, 8.042], [9.105, 0.943, 8.473], [6.231, 7.834, 7.187], [2.556, 4.215, 5.912], [7.12, 1.844, 5.784], [7.024, 6.645, 1.009], [7.165, 7.34, 3.95], [6.596, 1.163, 0.25], [6.39, 4.232, 3.664], [8.168, 9.703, 5.786], [4.87, 9.478, 0.37], [6.434, 3.053, 8.759], [9.075, 4.28, 5.604], [10.152, 9.46, 3.116], [5.361, 1.437, 3.187], [9.874, 7.45, 0.496], [8.163, 5.751, 8.787], [9.138, 5.169, 2.611], [3.329, 8.845, 8.433], [7.408, 10.141, 2.735], [2.398, 1.082, 4.489], [3.063, 3.985, 2.75], [6.016, 5.102, 6.36], [1.015, 3.118, 8.486], [1.385, 2.065, 1.113], [10.019, 10.575, 0.442], [3.899, 1.891, 7.238], [3.626, 3.376, 10.259], [5.293, 6.186, 9.415], [9.056, 6.939, 5.896], [4.106, 6.843, 4.277], [4.436, 9.465, 3.101]]}}, "structure_relaxed_by_dft": {"cubic_cell_side_angstrom": 10.699, "positions_angstrom": {"Ga": [[7.603, 8.932, 9.886], [1.985, 8.694, 0.574], [0.374, 5.89, 7.711], [10.365, 1.223, 5.976], [3.926, 6.741, 1.181]], "In": [[0.97, 6.33, 3.622], [1.866, 0.431, 8.853], [1.103, 5.385, 0.042], [1.134, 8.858, 5.774], [8.936, 3.451, 0.165]], "O": [[6.277, 10.235, 9.816], [7.036, 6.712, 5.799], [1.397, 9.279, 7.915], [5.758, 10.658, 1.778], [0.729, 0.096, 5.012], [5.843, 1.897, 7.269], [0.762, 8.323, 3.779], [2.626, 2.296, 5.9], [5.302, 2.482, 10.269], [7.389, 7.575, 8.692], [6.297, 9.632, 6.493], [6.367, 4.925, 8.293], [4.899, 3.298, 2.852], [9.162, 9.912, 9.401], [5.421, 7.776, 3.298], [1.648, 4.482, 4.196], [9.2, 0.193, 2.162], [7.247, 5.653, 2.728], [8.616, 0.73, 6.526], [3.286, 8.284, 5.428], [9.671, 5.754, 4.396], [4.639, 5.11, 0.252], [0.24, 8.917, 0.949], [8.093, 8.294, 0.858], [4.433, 7.316, 8.029], [8.18, 5.433, 0.009], [4.143, 0.222, 4.23], [7.355, 2.683, 1.444], [10.659, 6.069, 1.687], [9.849, 3.323, 2.144], [10.606, 4.017, 9.751], [1.833, 4.751, 7.754], [10.566, 6.876, 9.264], [3.84, 10.555, 7.586], [8.02, 2.113, 9.517], [2.447, 6.957, 10.643], [4.199, 5.355, 5.672], [0.605, 1.046, 10.455], [7.123, 1.147, 3.962], [2.245, 3.809, 0.833], [3.39, 8.634, 1.747], [2.796, 2.312, 8.837], [9.36, 5.329, 7.213], [9.866, 2.624, 4.897], [3.006, 9.798, 10.136], [0.21, 1.484, 7.739], [1.99, 2.049, 2.845], [8.287, 8.903, 3.936], [3.137, 6.015, 2.714], [5.399, 7.56, 0.25], [1.195, 6.787, 6.292], [7.151, 3.79, 5.36], [9.671, 8.595, 6.508]], "Zn": [[3.114, 6.656, 6.751], [4.431, 9.805, 5.83], [0.495, 3.064, 3.586], [10.272, 8.637, 8.385], [5.781, 3.768, 1.054], [8.585, 1.955, 2.922], [5.81, 0.082, 8.039], [9.094, 0.961, 8.46], [6.203, 7.816, 7.166], [2.549, 4.178, 5.898], [7.097, 1.822, 5.768], [6.956, 6.656, 1.05], [7.143, 7.302, 3.922], [6.6, 1.186, 0.28], [6.381, 4.195, 3.67], [8.143, 9.669, 5.76], [4.816, 9.509, 0.389], [6.418, 3.055, 8.75], [9.068, 4.251, 5.572], [10.11, 9.383, 3.042], [5.326, 1.418, 3.186], [9.758, 7.36, 0.491], [8.203, 5.77, 8.774], [9.129, 5.15, 2.592], [3.305, 8.782, 8.459], [7.39, 10.103, 2.702], [2.388, 1.047, 4.449], [3.035, 3.965, 2.743], [6.027, 5.075, 6.378], [1.014, 3.121, 8.442], [1.345, 2.082, 1.078], [9.967, 10.555, 0.427], [3.896, 1.898, 7.211], [3.613, 3.386, 10.223], [5.317, 6.2, 9.407], [9.024, 6.915, 5.861], [4.115, 6.768, 4.263], [4.413, 9.378, 3.152]]}}, "run_times": ["melt and quench on the learned potential PET-MAD-S 1.6 (with VASP's single points, to correct its pressure), 6 runs (99 to 101 atoms): 2,374 to 4,035 s each on 16 vCPUs (AMD EPYC, Intel Xeon).", "r²SCAN+rVV10 relaxation in VASP, 6 runs (99 to 101 atoms): 654 to 2,276 s each on 16 vCPUs (AMD EPYC, Intel Xeon).", "r²SCAN response to a field in VASP, 4 runs (99 to 101 atoms): 3,728 to 8,771 s each on 16 vCPUs (AMD EPYC).", "r²SCAN+rVV10 force constants in VASP, 4 runs (99 to 101 atoms): 1,572 to 3,797 s each on 16 vCPUs (AMD EPYC).", "r²SCAN+rVV10 elastic constants in VASP, 6 runs (99 to 101 atoms): 1,996 to 4,995 s each on 16 vCPUs (AMD EPYC).", "HSE06 levels in VASP, 4 runs (99 to 101 atoms): 209 to 472 s each on 16 vCPUs (AMD EPYC, Intel Xeon).", "r²SCAN optical spectrum in VASP, 4 runs (99 to 101 atoms): 1,748 to 2,692 s each on 16 vCPUs (AMD EPYC).", "r²SCAN response to a field in VASP (again, by damped steps, as the Born charges had missed their sum rule) (99 atoms): 4,948 s on 16 vCPUs (AMD EPYC)."]}